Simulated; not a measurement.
{"step": "COOH* → CO* + OH*", "face": "Ru(10-15)", "about": "Part of a network of reactions for the thermal atomic layer deposition of Ru on itself. The slab was cut from the crystal at rev-vdW-DF2's lattice (a = 2.711, c = 4.276 Å), and is 7.2 Å thick, with its lowest 50% of atoms held. It has narrow (0001) terraces, between steps of both close-packed sorts. In rev-vdW-DF2's tests of this slab with Cl, CO and an adatom, a finer k-mesh than the energies' moved an energy of adsorption by up to 0.01 eV (0.6%), a wider cell (where the site was the same) by 0.01 eV (0.6%), and more held layers by 0.13 eV (7.0%), where the percentages are of those energies' mean size.", "method": "Plane-wave PAW DFT in our DFT code. rev-vdW-DF2 made the structures and vibrations, from starts that learned potentials proposed, and r²SCAN+rVV10, optB88-vdW and RPBE are single points on those structures. optB88-vdW is close kin to rev-vdW-DF2, so their agreement shows little, and RPBE has no dispersion, so it binds large fragments too weakly. A star marks what is adsorbed. Each fragment is alone in its cell on a clean face, where a film that grows is crowded and rough. Energies are electronic, with no zero-point energy unless they say so. The slab is Ru80, with its lowest 40 atoms held, in a cell of 1.35 nm² by 22.5 Å, with a dipole correction. Its k-mesh is 2×2 shifted for structures and 3×3 for energies, which are extrapolated from a Gaussian smearing of 0.2 eV. Each energy had a search for lower electronic states. rev-vdW-DF2's also tested for a magnet, and the other methods have spin only where it found one. Wavenumbers are with the slab held still, so by the reduced mass the stretch of a bond to one of its atoms is too low, by up to about half where that atom is much the lighter. Reactants and products are each at their lowest found, and apart, from runs that aren't among those timed here. Atoms count as bonded within 1.22 times the sum of their covalent radii plus 0.1 Å, and hollows of different stacking aren't told apart.", "search": "The learned potential PET-MAD began 18 scans and 40 guesses with the bonds half made, and refined the lowest, which it also tried at 24 other places. Another learned potential climbed from 32 copies of the lowest tops. DFT tried 4 of the lowest paths, and a lower one may exist. Moves between sites and conformers are taken to be faster than the step. One calculator jumped between all these structures, which is the likely cause of any warning on its trajectory's energy.", "known_errors": ["Against 15 barriers of small molecules on Ru, Rh, Ir and NiAl, derived from measurements (three are those of functionals that match molecular beams, one of them RPBE), the mean absolute error was 0.41 eV (46% of the mean size) in rev-vdW-DF2, 0.50 (55%) in r²SCAN+rVV10, 0.35 (39%) in optB88-vdW and 0.16 (18%) in RPBE. On average rev-vdW-DF2 put the 7 from the gas 0.56 eV (77%) too low, the 5 splittings on the surface 0.29 eV (31%) too low and the 3 recombinations 0.28 eV (22%) too high. In rev-vdW-DF2, 29 differences between them of over 0.2 eV (0.87 on average) were 58% off, and 86% had the right sign. So rev-vdW-DF2 missed our pass mark (0.2 eV and 25%, with differences under 50% off and 85% right in sign). RPBE met it. Trends between faces are barely tested. No measured case had a halogen, a precursor or a large ligand, or was on Mo or a silicide.", "A random 162 steps were searched again on PET-MAD alone, about three times as hard and from another seed. In rev-vdW-DF2 its top was over 0.1 eV lower (about 14% of a typical barrier) in 24, and that much higher in 11. Only 10 of the lower ones were converged saddles that lead to the products, and those were at most 0.5 eV lower.", "As a test of the program alone, VASP made r²SCAN+rVV10 single points on the same structures for 1099 steps of smaller fragments without spin. Its barriers differed from our DFT code's by a mean 0.004 eV (0.6% of their mean size), and by at most 0.03."], "outcome": "The top is a saddle that was converged on DFT's forces, with a negative curvature along its mode. DFT relaxations from its two sides gave the structures before and after it. Those could stop at 0.05 eV/Å, so either may be a shelf and no true minimum.", "top_above_the_reactants_eV": {"rev-vdW-DF2": 0.39, "r²SCAN+rVV10": 0.42, "optB88-vdW": 0.35, "RPBE": 0.37, "range": "0.07 eV, 18% of their mean size (0.07 eV without RPBE)"}, "reaction_energy_eV": {"rev-vdW-DF2": -1.21, "r²SCAN+rVV10": -1.35, "optB88-vdW": -1.16, "RPBE": -0.84, "range": "0.51 eV, 45% of their mean size (0.19 eV without RPBE)", "signs": "agree"}, "rates": {"about": "By transition-state theory, at kT/h over the highest in free energy of the top and the two sides, with no tunnelling, diffusion or count of equivalent paths. Where two fragments meet, a constant is per site, and is to be multiplied by both coverages. The adsorbate's atoms vibrate harmonically on a rigid slab, with imaginary modes and those under 50 cm⁻¹ raised to that, which understates the entropy of what is loosely bound.", "°C": [200, 300, 400], "forward": {"rev-vdW-DF2_zero_point_change_to_the_top_eV": -0.08, "rev-vdW-DF2_prefactor_over_the_top_at_300_°C_per_s": "1.6e+13", "log10_rate_constant_per_s": {"rev-vdW-DF2": [9.8, 10.5, 10.9], "r²SCAN+rVV10": [9.5, 10.2, 10.7], "optB88-vdW": [10.2, 10.8, 11.2], "RPBE": [10.0, 10.6, 11.1], "range": [0.7, 0.6, 0.5], "range_without_RPBE": [0.7, 0.6, 0.5]}}, "backward": {"rev-vdW-DF2_zero_point_change_to_the_top_eV": 0.01, "rev-vdW-DF2_prefactor_over_the_top_at_300_°C_per_s": "3.9e+13", "log10_rate_constant_per_s": {"rev-vdW-DF2": [-3.6, -0.6, 1.6], "r²SCAN+rVV10": [-5.4, -2.1, 0.3], "optB88-vdW": [-2.6, 0.2, 2.2], "RPBE": [0.5, 2.9, 4.5], "range": [5.9, 5.0, 4.2], "range_without_RPBE": [2.8, 2.3, 1.9]}}}, "in_rev-vdW-DF2": {"apart": {"COOH*": "O to 1 Ru; C to 1 Ru", "CO*": "C to 3 Ru; O to 2 Ru", "OH*": "O to 2 Ru"}, "along_the_path": {"before": {"eV_against_the_top_on_the_structures_mesh": -0.01, "parting_C2–O3_Å": 1.49, "bonded": "C to 1 Ru; O to 1 Ru"}, "top": {"eV_against_the_top_on_the_structures_mesh": 0.0, "parting_C2–O3_Å": 1.62, "bonded": "C to 1 Ru; O to 1 Ru"}, "after": {"eV_against_the_top_on_the_structures_mesh": -1.58, "parting_C2–O3_Å": 5.35, "bonded": "C to 2 Ru; O to 2 Ru"}}, "at_the_top": {"bonds_to_the_slab_Å": {"C2–Ru(s)": [2.04], "O3–Ru(s)": [2.12]}, "own_bonds_Å": {"O1–C2": 1.19, "C2–O3": 1.62, "O3–H4": 0.98}, "bader_charge_e": -0.48, "bader_charges_e": {"O1": -1.13, "C2": 1.06, "O3": -0.98, "H4": 0.56}, "work_function_eV": {"clean": 4.87, "with_it": 5.07}, "d_band_centre_of_the_bonded_atoms_when_clean_eV": -1.32, "largest_move_of_a_slab_atom_Å": 0.05, "wavenumbers_cm-1": "256i 26 76 139 240 347 384 488 644 976 1774 3551", "structure_Å": "O1 0.00 0.00 2.77; C2 0.54 -0.42 1.80; O3 0.97 -1.98 1.91; H4 0.34 -2.42 2.52; Ru(s) 0.97 0.13 -0.11; Ru(s) 1.23 -2.53 -0.11"}}, "run_times": ["a search for a fragment's poses with the learned potential PET-MAD (84 atoms): 868 s on 16 vCPUs (Intel Xeon).", "a search for a step's saddles with the learned potential PET-MAD (84 atoms): 748 s on 16 vCPUs (AMD EPYC).", "rev-vdW-DF2 search for a saddle and its ends in our DFT code, with the learned potential PET-MAD choosing the steps, 2 runs (84 atoms): 758 to 1,672 s each on 16 vCPUs (AMD EPYC).", "rev-vdW-DF2 relaxation of a slab in our DFT code (80 atoms): 45 s on 16 vCPUs (AMD EPYC).", "rev-vdW-DF2 single point on a slab in our DFT code, with a search for lower electronic states, 3 runs (80 to 84 atoms): 29 to 1,210 s each on 16 vCPUs (AMD EPYC, Intel Xeon).", "r²SCAN+rVV10 single point on a slab in our DFT code, with a search for lower electronic states, 2 runs (80 to 84 atoms): 156 to 433 s each on 16 vCPUs (AMD EPYC, Intel Xeon).", "optB88-vdW single point on a slab in our DFT code, with a search for lower electronic states, 2 runs (80 to 84 atoms): 54 to 159 s each on 16 vCPUs (AMD EPYC, Intel Xeon).", "RPBE single point on a slab in our DFT code, with a search for lower electronic states, 2 runs (80 to 84 atoms): 37 to 63 s each on 16 vCPUs (AMD EPYC, Intel Xeon).", "searches for saddles and their ends with a learned potential, and not DFT (84 atoms): 27 s on one shared H100.", "rev-vdW-DF2 force constants of an adsorbate by finite differences in our DFT code (84 atoms): 1,030 s on 16 vCPUs (AMD EPYC)."]}